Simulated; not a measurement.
{"formula": "Sr2CuRh3O8", "space_group": "Cm", "property": "orbital make-up of the electronic states", "method": {"name": "r²SCAN+U (U = 3 eV on Cu), with Löwdin's projections of the states", "program": "our DFT code", "known_error": "In our tests on eleven compounds of Cr to Ni, VASP's U, which acts on other orbitals than our DFT code's, gave the d states 1 to 9 points more of the valence edge, in one made the lowest empty state another band's, and moved the d states' centre up by up to 0.4 eV and the anion's p down by up to 0.6 in the five where those were compared, while another choice of orbitals often changes a share by 10 to 60% of itself."}, "notes": ["Our DFT code projects the states on free atoms' orbitals, made orthogonal by Löwdin's method, and our own script averages over energy, so counts and shares are approximate.", "A shell's centre is the mean energy of the middle 80% of its filled states, over all its element's atoms, and its marks are the means around their 10% and 90% points. Its count includes its share of the bonds, so a formally empty shell has one too.", "What a shell has below the lowest energy that is counted, as in the 2s bands of N, O and F, is left out, so its count can be short.", "Energies are from the valence-band top, and states are counted down to −12 eV. A shell may have gaps between its marks, so its centre is a mean and needn't be a level. Weight in a distant band can pull a mark far out, and the centre too.", "The U lowers the filled states of the shell that it acts on and raises the empty ones, so these figures depend on its size.", "The shares of the highest filled and the lowest empty state are means over any states that are degenerate with them. Those within 0.3 eV can differ, since a flatter band nearby can outweigh that state.", "The rest of the states lies in shells that aren't named, such as most elements' outer s, or in no orbital, as between the atoms. Most metals' empty p shells aren't projected on, so their neighbours' counts and shares take in part of that weight.", "The empty d shell of Sr is projected on for the shares, and not for the counts.", "The d shell of Sr is wide enough to take in part of the neighbours' states, so its weight in the filled states can be too high.", "The remaining notes are on the crystal's structure and ground state.", "r²SCAN+U can choose the wrong magnetic order, or give one to a crystal that really has none.", "Where Cu is beyond divalent, the gap and the moments can be false: r²SCAN with a U gave both to LaCuO₃, whose films are paramagnetic metals (Wang et al., arXiv:2504.07369, 2025).", "With a U, an order of the d orbitals can distort a crystal far more than it really does."], "caution": "The crystal's structure or ground state is in some doubt; see the notes after the results.", "structure": {"cell": {"a": 10.514, "b": 6.36, "c": 7.056, "beta": 126.29}, "sites": [["Sr", "2a", 0, 0, 0], ["Sr", "2a", 0.3567, 0, 0.0883], ["Cu", "2a", 0.5451, 0, 0.6684], ["Rh", "2a", 0.0055, 0, 0.495], ["Rh", "4b", 0.2559, 0.2522, 0.5013], ["O", "2a", 0.2468, 0, 0.6779], ["O", "2a", 0.2802, 0, 0.3446], ["O", "2a", 0.7303, 0, 0.6644], ["O", "2a", 0.7654, 0, 0.3237], ["O", "4b", 0.0018, 0.2166, 0.7023], ["O", "4b", 0.022, 0.2158, 0.3065]], "relaxed_in": "r²SCAN+U (U = 3 eV on Cu)", "starting_structure": "a calculated one from the Alexandria database"}, "values": {"filled_shells": {"Cu 3d": {"electrons_per_atom": 9.3, "centre_eV": -3.69, "lower_mark_eV": -5.9, "upper_mark_eV": -2.0}, "Rh 4d": {"electrons_per_atom": 7.2, "centre_eV": -2.6, "lower_mark_eV": -6.1, "upper_mark_eV": -0.4}, "O 2p": {"electrons_per_atom": 5.0, "centre_eV": -3.95, "lower_mark_eV": -6.1, "upper_mark_eV": -1.2}}, "shares_within_0.3_eV_of_the_valence_band_top_percent": {"Rh 4d": 58, "O 2p": 35, "Cu 3d": 2, "Sr 4d": 1, "the rest": 3}, "shares_within_0.3_eV_of_the_conduction_band_bottom_percent": {"Rh 4d": 59, "O 2p": 33, "Cu 3d": 2, "Sr 4d": 2, "the rest": 4}, "shares_of_the_highest_filled_state_percent": {"Rh 4d": 60, "O 2p": 37, "Sr 4d": 1, "the rest": 2}, "shares_of_the_lowest_empty_state_percent": {"Rh 4d": 62, "O 2p": 30, "Sr 4d": 2, "Cu 3d": 1, "the rest": 5}}, "ground_state": {"method": "r²SCAN+U", "program": "our DFT code", "energy_above_hull_meV_per_atom": 83, "magnetic_order": "antiferromagnetic"}, "notes_on_the_results": {"notes": ["The remaining notes are on the crystal's structure and ground state.", "The crystal's relaxation began in space group R3m with 14 atoms in the primitive cell, and didn't keep that symmetry.", "The electrons with a U may settle in several states, and this is the lowest that a search found in this cell.", "The crystal has moments on Rh, which has no U, and in our tests on such compounds so narrow a gap in r²SCAN+U was typically a seventh of HSE06's.", "The ground state leaves out spin–orbit coupling, which is strong on Rh, and can change or remove the moments, and with them the order and any gap."]}, "run_times": {"this_property": ["Our DFT code, r²SCAN+U single point with density of states, 2 runs (28 atoms, 80 k-points, 504-point k-mesh for the density of states, spin-polarised): 5.7 to 5.8 min each on 16 vCPUs (Intel Xeon).", "Of these, the runs added for the analysis of the shells (methods run: r²SCAN+U) used 93 vCPU-minutes.", "Of these, the runs added for the analysis of the band edges (methods run: r²SCAN+U) used 90 vCPU-minutes.", "A calculation may also rest on runs that weren't added for it."]}}